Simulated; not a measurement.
{"formula": "KLiMnBr6", "space_group": "P312", "property": "band gap", "method": {"name": "HSE06, without phonons or spin–orbit coupling", "program": "dft", "known_error": "In our tests on 44 magnetic insulators of 3d metals, HSE06 missed the measured gap, mostly an edge of absorption, by 0.7 eV on average, and was usually too wide."}, "notes": ["The least direct gap is taken within one spin.", "HSE06's band edges were sought on its k-mesh, at points where the ground state's bands lie at or near their edges, and where its own levels pointed to a narrower gap. So a place that symmetry doesn't fix is usually taken from those bands, and is only rough.", "Coordinates of k are in the reciprocal axes of the conventional cell.", "The remaining notes are on the crystal's structure and ground state.", "r²SCAN+U+rVV10 can choose the wrong magnetic order, or give one to a crystal that really has none."], "caution": "The crystal's structure or ground state is in some doubt; see the notes after the results.", "values": {"band_gap_eV": 1.24, "gap_type": "indirect", "valence_top_at": "Γ", "conduction_bottom_at": "near k = (0.67, −0.33, 0.33)", "least_direct_gap_eV": 1.43, "least_direct_gap_at": "L", "sizes_of_the_largest_moments_within_atomic_spheres_μB": {"Mn": 3.57}}, "structure": {"cell": {"a": 6.671, "c": 7.034}, "sites": [["K", "1a", 0, 0, 0], ["Li", "1d", "1/3", "2/3", 0.5], ["Mn", "1f", "2/3", "1/3", 0.5], ["Br", "6l", 0.3785, 0.0194, 0.7063]], "relaxed_in": "r²SCAN+U+rVV10 (U = 1.7 eV on Mn)", "starting_structure": "a calculated one from the Alexandria database"}, "ground_state": {"method": "r²SCAN+U+rVV10", "program": "dft", "energy_above_hull_meV_per_atom": 121, "band_gap_eV": 0.65, "magnetic_order": "ferromagnetic", "kind_of_order_is_decided_in_this_method": false}, "notes_on_the_results": {"notes": ["Both edges belong to the majority spin.", "The remaining notes are on the crystal's structure and ground state.", "The magnetic order is undecided, since the lowest states are too close to rank with confidence.", "The gap depends on the order: in r²SCAN+U+rVV10 and on the same k-points, another state, with opposed spins and no net moment, has a gap that is 0.07 eV wider."]}, "run_times": {"this_property": ["HSE06 single point with band energies (9 atoms, 3×3×3 k-mesh, bands at 6 k-points, spin-polarised): 23 s on 16 vCPUs (AMD EPYC)."]}}